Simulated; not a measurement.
{"formula": "HfNiB4", "space_group": "Pbam", "property": "optical response and colour of a metal", "method": {"name": "r²SCAN", "program": "dft", "known_error": "In our tests on 21 metals, its reflectance near 633 nm missed the measured one by 4 percentage points in the median, but by 19 to 28 in copper, TiN and AuAl₂, and in an earlier test by 38 in VN."}, "notes": ["The spectrum is that of independent particles, without local fields or spin–orbit coupling. The free electrons' damping isn't calculated, but taken as 0.1 eV. The transitions between bands are smeared by 0.1 eV, and their lifetimes, which would smooth peaks and dips, are left out.", "A reflectance is a flat surface's at normal incidence, and the colour is that of its mirror reflection in daylight. They and ε are means over polarisations. The film is free-standing and has that mean ε, and the sunlight is AM1.5G. The sphere is far smaller than the wavelength, and a value for a range is a mean over photon energy. The dip is the lowest clear local minimum from 390 to 750 nm, and its place is only rough.", "The lowest plasmon is taken as the first energy at which ε₁ rises through zero with an ε₂ under 2, or under 5 if that zero is sharp. The strongest peak of energy loss can lie far higher. Over 8 eV ε₁ often grazes zero, so the plasmon can be many eV wide, and another zero could have counted. Its energy hasn't been tested against measurement."], "structure": {"cell": {"a": 5.757, "b": 11.171, "c": 3.252}, "sites": [["Hf", "4g", 0.1256, 0.1517, 0], ["Ni", "4g", 0.1336, 0.4114, 0], ["B", "4h", 0.0264, 0.6943, 0.5], ["B", "4h", 0.117, 0.5489, 0.5], ["B", "4h", 0.133, 0.9682, 0.5], ["B", "4h", 0.2109, 0.8132, 0.5]], "relaxed_in": "r²SCAN", "starting_structure": "a calculated one from the Alexandria database"}, "values": {"unscreened_plasma_energy_of_free_electrons_eV": 3.09, "least_unscreened_plasma_energy_over_polarisations_eV": 2.68, "polarisation_of_plasmon_and_onset": "along c", "lowest_plasmon_eV": 22.17, "interband_onset_eV": null, "reflectance_percent": {"450 nm": 37, "550 nm": 43, "633 nm": 47, "650 nm": 48}, "permittivity_at_633_nm": {"ε1": 1.3, "ε2": 15}, "dip_in_reflectance": {"wavelength_nm": 440, "reflectance_percent": 37}, "interband_ε2": {"0.5 eV": 64, "0.75 eV": 41, "1 eV": 29, "1.25 eV": 23, "1.5 eV": 20, "2 eV": 14, "3 eV": 10, "5 eV": 10}, "colour_CIELAB": {"L*": 72, "a*": 1, "b*": 7, "C*": 7}, "sunlight_absorbed_by_an_opaque_piece_percent": 48, "daylight_through_a_10_nm_film_percent": 33, "width_of_hyperbolic_range_eV": 0.0, "absorption_of_a_small_sphere_in_water_um2_per_um3": {"400 to 700 nm": 15, "700 to 1350 nm": 6.4}, "mean_interband_ε2_from_800_to_2500_nm": 33}, "ground_state": {"method": "r²SCAN", "program": "dft", "energy_above_hull_meV_per_atom": 49, "magnetic_order": "none"}, "notes_on_the_results": {"notes": ["The free electrons' plasma energy is 3.09 eV (2.8 along a, 2.7 along b and 3.7 along c). The plasmon is given for light polarised along c, where the crystal conducts best. That polarisation's ε₁ first rises through zero at 1.59 eV, but with an ε₂ of 20 that is too damped to count as a plasmon. The lowest zero that is sharp, or has little loss, is the plasmon at 22.17 eV.", "Up to 8 eV, the mean ε₂ of the transitions between bands has a local peak of 14 at 4.2 eV. For light polarised along c, the ε₂ of the transitions between bands is already over 1 at 0.3 eV, the lowest energy that is looked at, so no onset is given. A clear window, in which it stays under 1 just above the plasmon, is looked for only where the plasmon lies under 5 eV.", "At 633 nm, by axis, ε is 3.3 + 15i along a, 1.1 + 12i along b and −0.34 + 17i along c. Depending on the polarisation, it reflects 46% along a, 44% along b and 52% along c, a contrast of 8 points.", "The absorption of a small sphere of it in water has no strong, clear peak between 0.5 and 5 eV, but rises to 45 μm² per μm³ by 5 eV. The sphere's plasmon needs ε₁ near −3.5 and a small ε₂.", "From 4.55 eV to 6.76 eV, ε₁ is negative for one polarisation and positive for another, and that is the widest of several such stretches. But to count as hyperbolic it has to be larger in size than ε₂ in both, and no such range is 0.05 eV wide. Within that stretch it comes nearest at 6.06 eV, where ε is 1.4 + 7.5i along a, 1.3 + 7.6i along b and −1.4 + 7.4i along c."]}, "run_times": {"this_property": ["r²SCAN single point with independent-particle optics (24 atoms, 288 k-points, 144-point k-mesh for the optics, 228 bands, k·p interpolation between the k-points): 78 s on 16 vCPUs (Intel Xeon)."]}}